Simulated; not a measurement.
{"formula": "Rb2(AsF6)Br", "space_group": "C2/m", "property": "orbital make-up of the electronic states", "method": {"name": "r²SCAN, with Löwdin's projections of the states", "program": "our DFT code", "known_error": "In our tests on 61 crystals, our DFT code and VASP agreed within 0.05 eV on a centre and 1 point on a share nine times in ten, but another choice of orbitals often changes a share by 10 to 60% of itself, and typically moves a centre by 0.1 eV, or by 0.3 for an early metal's d and 0.7 for a metal's p."}, "notes": ["Our DFT code projects the states on free atoms' orbitals, made orthogonal by Löwdin's method, and our own script averages over energy, so counts and shares are approximate.", "A shell's centre is the mean energy of the middle 80% of its filled states, over all its element's atoms, and its marks are the means around their 10% and 90% points. Its count includes its share of the bonds, so a formally empty shell has one too.", "What a shell has below the lowest energy that is counted, as in the 2s bands of N, O and F, is left out, so its count can be short.", "Energies are from the valence-band top, and states are counted down to −12 eV, or −17 for Rb 4p and As 4s. A shell may have gaps between its marks, so its centre is a mean and needn't be a level. Weight in a distant band can pull a mark far out, and the centre too.", "The shares of the highest filled and the lowest empty state are means over any states that are degenerate with them. Those within 0.3 eV can differ, since a flatter band nearby can outweigh that state.", "The rest of the states lies in shells that aren't named, such as most elements' outer s, or in no orbital, as between the atoms. Most metals' empty p shells aren't projected on, so their neighbours' counts and shares take in part of that weight.", "These states are calculated without spin–orbit coupling, which would split Br 4p and Rb 4p.", "The remaining notes are on the crystal's structure and ground state.", "The gap of a halide in r²SCAN is typically 25 to 35% too narrow, by our tests."], "values": {"filled_shells": {"Rb 4p": {"electrons_per_atom": 6.0, "centre_eV": -9.18, "lower_mark_eV": -9.3, "upper_mark_eV": -9.1}, "As 4s": {"electrons_per_atom": 0.6, "centre_eV": -11.59, "lower_mark_eV": -11.7, "upper_mark_eV": -11.5}, "As 4p": {"electrons_per_atom": 0.9, "centre_eV": -7.79, "lower_mark_eV": -7.9, "upper_mark_eV": -7.4}, "Br 4p": {"electrons_per_atom": 5.8, "centre_eV": -0.18, "lower_mark_eV": -0.3, "upper_mark_eV": 0.0}, "F 2p": {"electrons_per_atom": 5.6, "centre_eV": -5.0, "lower_mark_eV": -8.0, "upper_mark_eV": -3.6}}, "shares_within_0.3_eV_of_the_valence_band_top_percent": {"Br 4p": 97, "the rest": 3}, "shares_within_0.3_eV_of_the_conduction_band_bottom_percent": {"As 4s": 37, "F 2p": 35, "Br 4p": 1, "the rest": 27}, "shares_of_the_highest_filled_state_percent": {"Br 4p": 98, "the rest": 1}, "shares_of_the_lowest_empty_state_percent": {"As 4s": 33, "F 2p": 31, "the rest": 36}}, "structure": {"cell": {"a": 9.827, "b": 5.293, "c": 8.491, "beta": 109.56}, "sites": [["Rb", "4i", 0.2359, 0, 0.7134], ["As", "2a", 0, 0, 0], ["Br", "2d", 0, 0.5, 0.5], ["F", "4i", 0.1221, 0, 0.2046], ["F", "8j", 0.1005, 0.2321, 0.9454]], "relaxed_in": "r²SCAN", "starting_structure": "a calculated one from the Alexandria database"}, "ground_state": {"method": "r²SCAN", "program": "our DFT code", "energy_above_hull_meV_per_atom": 24, "magnetic_order": "none"}, "notes_on_the_results": {"notes": ["The highest energy at which Rb 4p holds most of the states is −9.08 eV, and the next band begins 1.10 eV above that."]}, "run_times": {"this_property": ["Our DFT code, r²SCAN single point with density of states (10 atoms, 108 k-points, 1,008-point k-mesh for the density of states): 29 s on 16 vCPUs (Intel Xeon)."]}}